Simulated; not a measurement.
{"reaction": "[Fe(NH₃)(H₂O)₅]³⁺ + NH₃ ⇌ [Fe(NH₃)₂(H₂O)₄]³⁺ + H₂O", "what": "Binding of NH₃, to give Fe(III) with 2 × ammonia, at a net charge of +3", "ligand": {"name": "ammonia", "as_a_neutral_molecule": "NH₃", "SMILES_without_its_movable_protons,_and_with_its_donors_numbered": "[NH3:1]"}, "about": "An equilibrium in water at 25 °C and infinite dilution, of the sort that decides what wet etches, cleans and polishes dissolve and keep in solution. A complex here has one central atom, and is given in its lowest form found, with whatever number of bound waters that has. Ions and ligands are crossed to fill series, so many of these species would really precipitate, polymerise or react further, or form too slowly to be seen, and none of that is considered.", "series": ["Binding of NH₃, to give M(III) with 2 × ammonia, at a net charge of +3", "Binding of L, with a charge of 0, to give Fe(III) with 2 × L, at a net charge of +3", "Binding of NH₃, to give Fe(III) with n × ammonia, at a net charge of +3"], "method": {"solvent": "There are two models of the water, both inside a continuum. The fuller one gives each solute 12 explicit outer waters, beyond any that are bound to its centre. The other has no outer waters. The continuum has no hydrogen bonds, and hydrates small or highly charged ions too weakly, so without outer waters a reaction that neutralises charge is often too favourable by many powers of ten.", "structures": "The learned potential OrbMol-v2, with a cheap continuum and corrections from DFT, searched the number of bound waters, the donors, the protons' places, the shape and the conformation. The lowest forms were then relaxed in B3LYP-D4 by PySCF, in C-PCM water with SMD's radii, with def2-SVP on H to F, def2-TZVP on heavier atoms (less the main groups' f functions), and diffuse functions on N, chalcogens and halogens. They were ranked by their free energy in ωB97M-V, the main method, less 8 kJ/mol for each bound water, which is our estimate of its gain from outer waters. The lowest was given outer waters, as were any close second and any likely form with one or two more bound waters, which may last only among outer ones. The lowest of those was then taken, by that method and the potential's vibrations, or by DFT's own where those were in doubt. It's used in every method. The model with no outer waters uses the form from which that cluster was begun, which needn't be its own lowest. Except under its clusters, a species is described below as it is with no outer waters.", "outer_waters": "The learned potential searched about 250 arrangements of the outer waters on that form, and B3LYP-D4 relaxed the whole of the likeliest cluster in which the solute keeps its protons and ligands. Its vibrations are from one-sided differences of DFT's forces, less the potential's estimate of their anharmonic error. A solute X has the chemical potential of X(H₂O)₁₂, less that of (H₂O)₁₂ at a twelfth of the liquid's concentration. One minimum so stands for the liquid's many arrangements. Bound waters may come off as it relaxes, which leaves more than 12 outer ones, and those further ones are subtracted at water's own chemical potential. The solute's conformation isn't searched again among the waters, so it may keep an inner hydrogen bond that they would really open. A free ligand, or an ion with only water's ligands, usually has the mean of two or three independent searches. Any CCSD(T) value with outer waters is ωB97M-V's, plus what CCSD(T) changes in the reaction without them, in which each proton is for this counted as H₃O⁺ less H₂O. There is none if a species has another form among the waters.", "free_energies": "All methods share the terms for nuclear motion: a rigid rotor with B3LYP-D4's unscaled harmonic vibrations, from differences of its forces, with Grimme's free-rotor entropy for modes under about 100 cm⁻¹. Small imaginary wavenumbers, which waters' nearly free turns often give, count as real. The terms include the spin's multiplicity and the symmetry number, which for a complex and its clusters is that of its donors on the nearest ideal polyhedron, halved if it's chiral and its ligand isn't. A linear complex has the whole molecule's, if that is larger. Other forms, conformers and orbital degeneracy aren't counted. Solutes are at 1 mol/L, and water is the pure liquid.", "stand_ins": "So it searched again, with a closed-shell element standing in for the centre, for the forms of [Fe(NH₃)(H₂O)₅]³⁺, and for the forms of [Fe(NH₃)₂(H₂O)₄]³⁺. DFT relaxed both results with the real element, and the second was taken if it was clearly lower or a new form.", "energies": "Final energies are single points by PySCF, in the def2-TZVPD basis with density fitting, in SMD's continuum of water at 25 °C, with SMD18's radii for Br and I and at least 2 Å for each metal. Elements past Kr have def2's scalar-relativistic core potentials, and there is no other relativity, no spin–orbit coupling and no counterpoise correction. The second continuum is C-PCM, with 1.2 times the van der Waals radii (1.32 Å for H, and at least 2.4 Å for metals) and no surface tensions. The values in a vacuum are on the same structures. There most ions with two or more negative charges don't bind their last electrons, which only the basis holds in. Open shells are unrestricted. Several fillings of the centre's open shell were tried where its levels lie close.", "water": "With outer waters, a water molecule's chemical potential is the step from (H₂O)₁₂ to (H₂O)₁₃, by the means of about 16 searches of each. Without them, it's that of one molecule in the continuum, at 55.34 mol/L.", "properties": "Charges, spins and Wiberg's bond orders are of ωB97M-V's orbitals in SMD, in intrinsic atomic orbitals that are built on the free atoms' Hartree–Fock orbitals. The frontier levels are that calculation's too, where the lowest empty one is often a diffuse state, and the dipole is about the centre of mass.", "tests": "Of 464 species that were searched again with twice the starts, 13 came out over 14 kJ/mol lower with outer waters, which is 2.5 powers of ten in a constant, and 13 as much higher. The largest fall was 25 kJ/mol. Of 925 searches of outer waters on ions that had several, 1 ended over 25 kJ/mol above their middle one, or the lower of two. Such a stray is left out, but wouldn't be noticed in a complex with a ligand, which nearly always has only one. In 189 reactions with no outer waters, ωB97M-V/def2-QZVPPD was 2.9 kJ/mol from the main method on average (4.2% of their free energies' mean size). In 189 reactions with no outer waters, ωB97M-V by Psi4 was 0.9 kJ/mol from the main method on average (1.3% of their free energies' mean size).", "runs": "The runs below include those on rival forms, whose warnings needn't apply to the forms that are used."}, "results": [{"model": "with 12 outer waters", "equation": "[Fe(NH₃)(H₂O)₅]³⁺ + NH₃ ⇌ [Fe(NH₃)₂(H₂O)₄]³⁺ + H₂O", "known_error": "Against 553 binding constants that were measured, or follow from measured constants, ωB97M-V's values with 12 outer waters were 2.5 powers of ten off on average (50% of their mean size), with a mean error of +1.8. The other methods' average misses were: PBE0-D3(BJ) 3.3, r²SCAN-D4 2.9, CCSD(T) 2.5 (on 131). Between like-charged cases that differ only in the ion or the ligand, the 2741 changes were off by 67% of their measured mean size, and 92% of the 1754 of a power of ten or more had the right sign. Within one oxidation state, the 2708 changes were off by 67% of their measured mean size, and 92% of the 1736 of a power of ten or more had the right sign. The check of ωB97M-V, whose marks were 2 powers of ten, 50% and 85%, was missed. For the 270 with a ligand that we class, like this one, as binding by one donor, the mean error was +0.3, with a standard deviation of 1.9. For the 19 with this ion, the mean error was +2.4, with a standard deviation of 4.2. For the 23 with this ligand, the mean error was +1.3, with a standard deviation of 1.1. Too few have this case's charges to give an error for those.", "scatter": "Independent searches of one solute's outer waters scatter by about 6 kJ/mol, which here is a standard deviation of about 1.5 in the value.", "log₁₀ K of binding": {"ωB97M-V": 4.6, "PBE0-D3(BJ)": 4.7, "r²SCAN-D4": 4.5}, "agreement": "The 3 methods agree in sign, and span 0.2, or 4% of ωB97M-V's value. They share the structures and the model of the water, whose errors aren't in that spread."}, {"model": "with no outer waters", "equation": "[Fe(NH₃)(H₂O)₅]³⁺ + NH₃ ⇌ [Fe(NH₃)₂(H₂O)₄]³⁺ + H₂O", "known_error": "Against 553 binding constants that were measured, or follow from measured constants, ωB97M-V's values with no outer waters were 9.3 powers of ten off on average (185% of their mean size), with a mean error of +9.3. The other methods' average misses were: PBE0-D3(BJ) 10.0, r²SCAN-D4 10.1, LC-ωPBE-D3(BJ) 10.4, CCSD(T) 9.1 (on 188). Between like-charged cases that differ only in the ion or the ligand, the 2741 changes were off by 121% of their measured mean size, and 93% of the 1754 of a power of ten or more had the right sign. Within one oxidation state, the 2708 changes were off by 120% of their measured mean size, and 93% of the 1736 of a power of ten or more had the right sign. The check of ωB97M-V, whose marks were 2 powers of ten, 50% and 85%, was missed. For the 270 with a ligand that we class, like this one, as binding by one donor, the mean error was +6.9, with a standard deviation of 5.1. For the 19 with this ion, the mean error was +18.2, with a standard deviation of 9.7. For the 23 with this ligand, the mean error was +3.0, with a standard deviation of 1.5. Too few have this case's charges to give an error for those.", "log₁₀ K of binding": {"ωB97M-V": 5.7, "PBE0-D3(BJ)": 6.5, "r²SCAN-D4": 5.8, "LC-ωPBE-D3(BJ)": 6.9}, "agreement": "The 4 methods agree in sign, and span 1.2, or 21% of ωB97M-V's value. They share the structures and the model of the water, whose errors aren't in that spread.", "in_another_continuum": {"ωB97M-V in C-PCM": 6.7}}], "free_energy's_parts_kJ_per_mol": {"ωB97M-V energy in a vacuum": -57.9, "ωB97M-V SMD solvation": 11.3, "B3LYP-D4 nuclear motion, with spin and symmetry": 14.1, "total with no outer waters": -32.5, "ωB97M-V change to the model with outer waters": 6.5, "total with 12 outer waters": -26.0}, "species": [{"species": "[Fe(NH₃)(H₂O)₅]³⁺", "spin": "sextet", "spins_tried": ["sextet"], "ωB97M-V_⟨S²⟩": 8.754, "coordination_number": 6, "shape": "octahedral", "opposite_each_other": ["H₂O and H₂O", "H₂O and H₂O", "H₂O and NH₃"], "bonds_to_the_centre": [{"donor": "NH₃", "B3LYP-D4_lengths_Å": [2.094], "ωB97M-V_bond_orders": [0.33]}, {"donor": "H₂O", "B3LYP-D4_lengths_Å": [2.043, 2.045, 2.046, 2.049, 2.063], "ωB97M-V_bond_orders": [0.26, 0.26, 0.26, 0.25, 0.23]}], "ωB97M-V_charges_e": {"Fe": 2.0, "NH₃": 0.22, "H₂O, on average": 0.15}, "ωB97M-V_spin_on_the_centre": 4.41, "most_positive_proton": {"on": "O", "ωB97M-V_charge_e": 0.459, "B3LYP-D4_bond_length_Å": 0.974}, "ωB97M-V_levels_eV": {"highest filled": -12.102, "lowest empty": -2.554}, "ωB97M-V_dipole_D": 4.46, "ωB97M-V_SMD_solvation_energy_kJ_per_mol": -1929.2, "B3LYP-D4_zero_point_energy_kJ_per_mol": 424.4, "symmetry_number": 4, "searched": {"relaxations by the learned potential": 396, "constitutions ranked by DFT": 10, "forms that DFT began to relax": 11}, "its_clusters_with_outer_waters": [{"hydrogen_bonds_given_to_the_outer_waters": 11, "hydrogen_bonds_taken_from_them": 1, "ωB97M-V_charge_on_them_e": 0.91, "B3LYP-D4_bonds_to_the_centre_Å": {"NH₃": [2.133], "H₂O": [2.021, 2.028, 2.046, 2.055, 2.057]}, "ωB97M-V_chemical_potential_less_that_with_no_outer_waters_kJ_per_mol": -79.1}]}, {"species": "NH₃", "spin": "singlet", "most_positive_proton": {"on": "N", "ωB97M-V_charge_e": 0.304, "B3LYP-D4_bond_length_Å": 1.023}, "ωB97M-V_most_negative_donor's_charge_e": -0.91, "ωB97M-V_levels_eV": {"highest filled": -10.225, "lowest empty": 1.528}, "ωB97M-V_dipole_D": 2.06, "ωB97M-V_SMD_solvation_energy_kJ_per_mol": -13.8, "B3LYP-D4_zero_point_energy_kJ_per_mol": 88.7, "symmetry_number": 3, "searched": {"relaxations by the learned potential": 88, "constitutions ranked by DFT": 1, "forms that DFT began to relax": 1}, "its_clusters_with_outer_waters": [{"hydrogen_bonds_given_to_the_outer_waters": 0, "hydrogen_bonds_taken_from_them": 1, "ωB97M-V_charge_on_them_e": -0.11, "ωB97M-V_chemical_potential_less_that_with_no_outer_waters_kJ_per_mol": 13.4}, {"hydrogen_bonds_given_to_the_outer_waters": 0, "hydrogen_bonds_taken_from_them": 1, "ωB97M-V_charge_on_them_e": -0.12, "ωB97M-V_chemical_potential_less_that_with_no_outer_waters_kJ_per_mol": 7.4}, {"hydrogen_bonds_given_to_the_outer_waters": 1, "hydrogen_bonds_taken_from_them": 1, "ωB97M-V_charge_on_them_e": -0.1, "ωB97M-V_chemical_potential_less_that_with_no_outer_waters_kJ_per_mol": 12.0}]}, {"species": "[Fe(NH₃)₂(H₂O)₄]³⁺", "spin": "sextet", "spins_tried": ["sextet"], "ωB97M-V_⟨S²⟩": 8.754, "coordination_number": 6, "shape": "octahedral", "opposite_each_other": ["H₂O and H₂O", "H₂O and NH₃", "H₂O and NH₃"], "bonds_to_the_centre": [{"donor": "NH₃", "B3LYP-D4_lengths_Å": [2.096, 2.099], "ωB97M-V_bond_orders": [0.32, 0.32]}, {"donor": "H₂O", "B3LYP-D4_lengths_Å": [2.057, 2.06, 2.075, 2.077], "ωB97M-V_bond_orders": [0.25, 0.25, 0.23, 0.22]}], "ωB97M-V_charges_e": {"Fe": 1.98, "NH₃, on average": 0.22, "H₂O, on average": 0.15}, "ωB97M-V_spin_on_the_centre": 4.39, "most_positive_proton": {"on": "O", "ωB97M-V_charge_e": 0.456, "B3LYP-D4_bond_length_Å": 0.974}, "ωB97M-V_levels_eV": {"highest filled": -11.776, "lowest empty": -2.397}, "ωB97M-V_dipole_D": 2.96, "ωB97M-V_SMD_solvation_energy_kJ_per_mol": -1901.0, "B3LYP-D4_zero_point_energy_kJ_per_mol": 461.5, "symmetry_number": 2, "searched": {"relaxations by the learned potential": 528, "constitutions ranked by DFT": 20, "forms that DFT began to relax": 22}, "B3LYP-D4_harmonic_wavenumbers_cm⁻¹": "65i 62 83 100 111 116 144 144 148 157 163 178 188 203 223 289 296 334 354 363 400 428 433 435 450 620 624 633 646 650 677 688 701 1226 1236 1559 1561 1563 1563 1566 1590 1593 1594 3424 3428 3536 3537 3538 3540 3704 3708 3713 3718 3780 3783 3790 3798", "B3LYP-D4_atoms_Å": "Fe 0.000 0.000 0.000; N -0.781 -1.760 0.828; H -0.638 -1.791 1.843; H -0.347 -2.602 0.433; H -1.790 -1.826 0.657; N 1.966 -0.578 0.454; H 2.581 0.233 0.583; H 2.006 -1.128 1.319; H 2.368 -1.153 -0.295; O -0.017 -0.903 -1.848; O 0.804 1.696 -0.889; O -1.884 0.765 -0.413; O -0.139 0.973 1.810; H 0.087 -0.327 -2.627; H -0.686 -1.573 -2.080; H 0.202 2.250 -1.416; H 1.656 1.677 -1.359; H -2.185 0.800 -1.338; H -2.161 1.596 0.012; H 0.110 1.915 1.818; H -0.963 0.896 2.325", "its_clusters_with_outer_waters": [{"hydrogen_bonds_given_to_the_outer_waters": 8, "hydrogen_bonds_taken_from_them": 1, "ωB97M-V_charge_on_them_e": 0.72, "B3LYP-D4_bonds_to_the_centre_Å": {"NH₃": [2.132, 2.136], "H₂O": [2.016, 2.039, 2.042, 2.083]}, "ωB97M-V_chemical_potential_less_that_with_no_outer_waters_kJ_per_mol": -70.7}], "the_first_cluster's_B3LYP-D4_atoms_Å": "Fe 0.000 0.000 0.000; N -0.927 -1.872 0.447; H -0.271 -2.518 0.895; H -1.284 -2.334 -0.394; H -1.717 -1.756 1.088; N 1.827 -0.955 -0.544; H 2.513 -0.902 0.214; H 1.700 -1.945 -0.773; H 2.244 -0.509 -1.366; O -0.649 -0.262 -1.915; O 1.006 1.750 -0.314; O -1.703 1.148 0.350; O 0.467 0.053 1.961; H -0.443 0.481 -2.555; H -1.615 -0.498 -2.035; H 0.491 2.600 -0.200; H 1.577 1.901 -1.115; H -1.909 1.726 -0.454; H -1.605 1.775 1.121; H 0.832 0.899 2.336; H -0.160 -0.341 2.653; O 1.288 2.371 3.045; H 1.940 2.894 2.551; H 1.625 2.325 3.954; O -0.352 4.062 -0.105; H -1.095 3.840 -0.703; H -0.718 3.933 0.797; O -3.237 -0.849 -2.131; H -3.588 -0.849 -1.206; H -3.475 -1.706 -2.515; O 1.814 5.085 -1.546; H 2.497 5.471 -0.978; H 1.080 4.841 -0.939; O -1.284 2.979 2.266; H -0.425 2.816 2.719; H -1.917 3.243 2.949; O -2.150 2.694 -1.749; H -3.012 2.411 -2.145; H -1.472 2.460 -2.421; O -3.520 -1.795 2.807; H -3.591 -2.745 2.625; H -3.764 -1.346 1.962; O -0.142 1.816 -3.476; H 0.777 2.127 -3.283; H -0.222 1.748 -4.439; O -3.965 -0.420 0.468; H -3.213 0.216 0.517; H -4.769 0.122 0.498; O -4.417 1.584 -2.792; H -4.072 0.666 -2.707; H -4.540 1.724 -3.743; O 2.263 2.597 -2.500; H 3.160 2.409 -2.814; H 2.241 3.552 -2.222; O -1.099 -1.006 3.747; H -1.286 -0.394 4.475; H -1.988 -1.288 3.404"}], "run_times": ["a search by a learned potential (OrbMol-v2, with a cheap continuum), with single points by B3LYP-D4 in C-PCM water in PySCF, 4 runs (3 to 24 atoms): 18 to 335 s each on 8 vCPUs (AMD EPYC, Intel Xeon).", "relaxation of the likeliest forms by B3LYP-D4 in C-PCM water, in PySCF, 5 runs (20 to 24 atoms): 189 to 811 s each on 8 vCPUs (AMD EPYC, Intel Xeon).", "a search by a learned potential (OrbMol-v2, with a cheap continuum), with single points and forces by B3LYP-D4 in C-PCM water in PySCF, 2 runs (23 to 24 atoms): 321 to 345 s each on 8 vCPUs (AMD EPYC, Intel Xeon).", "a search by a learned potential (OrbMol-v2, with a cheap continuum and a closed-shell stand-in for the centre), with single points and forces by B3LYP-D4 in C-PCM water in PySCF, 2 runs (20 to 21 atoms): 226 to 305 s each on 8 vCPUs (AMD EPYC).", "relaxation of the likeliest forms by B3LYP-D4 in C-PCM water, in PySCF, 2 runs (3 to 4 atoms): 17 to 23 s each on 4 vCPUs (AMD EPYC).", "vibrations by B3LYP-D4 in C-PCM water, in PySCF, 2 runs (3 to 4 atoms): 5 to 7 s each on 4 vCPUs (AMD EPYC).", "def2-TZVPD single points in PySCF, in four functionals in SMD water, and in ωB97M-V also in C-PCM and a vacuum, 10 runs (3 to 24 atoms): 11 to 1,262 s each on 4 vCPUs (AMD EPYC, Intel Xeon).", "vibrations by B3LYP-D4 in C-PCM water, in PySCF, 2 runs (20 to 21 atoms): 380 to 515 s each on 16 vCPUs (AMD EPYC).", "a search of outer waters by a learned potential (OrbMol-v2, with a cheap continuum), 5 runs (40 to 57 atoms): 514 to 1,324 s each on 32 vCPUs (AMD EPYC).", "relaxation with outer waters by B3LYP-D4 in C-PCM water, in PySCF, 5 runs (40 to 57 atoms): 252 to 1,549 s each on 16 vCPUs (AMD EPYC, Intel Xeon).", "vibrations with outer waters by B3LYP-D4 in C-PCM water, in PySCF, 9 runs (40 to 57 atoms): 763 to 2,488 s each on 32 vCPUs (AMD EPYC, Intel Xeon).", "def2-TZVPD single points in PySCF, in three functionals in SMD water, 2 runs (56 to 57 atoms): 1,576 to 1,586 s each on 16 vCPUs (AMD EPYC, Intel Xeon).", "def2-TZVPD single points in PySCF, in three functionals in SMD water, 3 runs (40 atoms): 663 to 699 s each on 8 vCPUs (AMD EPYC)."]}